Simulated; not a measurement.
{"formula": "LaOBr", "space_group": "P4/nmm", "property": "elastic stiffness", "method": {"name": "r²SCAN, from the stresses under strains of about 1% with the atoms relaxed, at 0 K", "program": "dft", "known_error": "In our tests of r²SCAN on semiconductors and insulators without moments, the bulk modulus was typically 6% from the measured one (167 crystals), and the shear modulus 4%, mostly too high (57)."}, "notes": ["The constants are the independent ones, in Voigt's notation, with x along a and y in the plane of a and b.", "The first three moduli are a polycrystal's, as Hill's means of Reuss's and Voigt's bounds, and they give the sound speeds and the Debye temperature. The hydrostatic bulk modulus is a single crystal's, in the limit of zero pressure. The minimum conductivity is Cahill's estimate of what vibrations alone would carry in the same solid fully disordered, at high temperature, and isn't the crystal's.", "An elastically stable crystal can still have unstable vibrations.", "The remaining notes are on the crystal's structure and ground state.", "The gap in r²SCAN is typically 20 to 30% too narrow, by our tests."], "caution": "Some of these results are doubtful; see the notes after them.", "structure": {"origin_choice": 2, "cell": {"a": 4.142, "c": 7.647}, "sites": [["La", "2c", 0.25, 0.25, 0.1572], ["O", "2a", 0.75, 0.25, 0], ["Br", "2c", 0.25, 0.25, 0.6427]], "relaxed_in": "r²SCAN", "starting_structure": "a measured one from the Crystallography Open Database"}, "values": {"bulk_modulus_GPa": 41.8, "shear_modulus_GPa": 27.6, "young_modulus_GPa": 67.8, "poisson_ratio": 0.23, "elastically_stable": true, "elastic_constants_GPa": {"C11": 129, "C12": 45.9, "C13": 34.8, "C33": 27.5, "C44": 32.0, "C66": 55.0}, "density_g_per_cm3": 5.94, "hydrostatic_bulk_modulus_GPa": 26.3, "bulk_modulus_bounds_GPa": [26.3, 57.3], "shear_modulus_bounds_GPa": [20.0, 35.1], "universal_anisotropy_index": 4.9, "bulk_over_shear_modulus": 1.52, "young_moduli_along_x_y_z_GPa": [84.6, 84.6, 13.6], "linear_compressibilities_along_x_y_z_per_TPa": [-3.07, -3.07, 44.1], "longitudinal_sound_speed_km_per_s": 3.64, "transverse_sound_speed_km_per_s": 2.15, "mean_sound_speed_km_per_s": 2.39, "debye_temperature_K": 254, "minimum_lattice_thermal_conductivity_W_per_m_K": 0.57}, "measured": ["Measured: density 6.11 g/cm³ (PbFCl type, X-ray density from lattice constants, X-ray diffraction)."], "ground_state": {"method": "r²SCAN", "program": "dft", "energy_above_hull_meV_per_atom": 0, "magnetic_order": "none"}, "notes_on_the_results": {"notes": ["The crystal is so anisotropic that its polycrystal's moduli are only a rough guide."]}, "run_times": {"this_property": ["r²SCAN relaxation in a fixed cell for the elastic constants, 5 runs (6 atoms, 150 k-points): from 5 s (1 step) to 26 s (4 steps) on 4 vCPUs (Intel Xeon), summing to 1.7 min."]}}